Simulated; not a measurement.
{"formula": "Cd3Al2Si3O12", "space_group": "Ia-3d", "property": "band gap under pressure", "method": {"name": "r²SCAN, from cells of slightly less and more volume with the shape and atoms relaxed, at 0 K", "program": "dft", "known_error": "In our tests of r²SCAN on nine mostly stiff crystals without moments, the gap's dE/d ln V was on average 1.0 eV from the measured one and its dE/dP 7 meV per GPa, though a soft crystal's error per GPa can be many times that."}, "notes": ["The remaining notes are on the crystal's structure and ground state.", "The gap in r²SCAN is typically 20 to 30% too narrow, by our tests."], "values": {"gap_slope_with_pressure_meV_per_GPa": 43.2, "gap_slope_with_log_volume_eV": -7.81, "least_direct_gap_slope_with_log_volume_eV": -7.84, "hydrostatic_bulk_modulus_GPa": 181}, "structure": {"cell": {"a": 11.824}, "sites": [["Cd", "24c", 0.125, 0, 0.25], ["Al", "16a", 0, 0, 0], ["Si", "24d", 0.375, 0, 0.25], ["O", "96h", 0.0379, 0.0446, 0.651]], "relaxed_in": "r²SCAN", "starting_structure": "a calculated one from the Materials Project"}, "ground_state": {"method": "r²SCAN", "program": "dft", "energy_above_hull_meV_per_atom": 0, "band_gap_eV": 3.88, "magnetic_order": "none"}, "notes_on_the_results": {"notes": ["With 2% less and more volume (steps of 0.02 in ln V), and the shape and atoms relaxed, the pressure changes by +3.78 and −3.45 GPa, which is a bulk modulus of 181 GPa.", "The r²SCAN gap changes by +157 meV when squeezed and by −155 meV when stretched, so dE/d ln V is −7.81 eV and dE/dP is 43.2 meV per GPa.", "The least direct gap changes by +157 meV when squeezed and by −156 meV when stretched, so its dE/d ln V is −7.84 eV and its dE/dP is 43.3 meV per GPa."]}, "run_times": {"this_property": ["r²SCAN relaxation in a fixed cell, 3 runs (80 atoms, 4×4×4 k-mesh): from 31 s (1 step) to 48 s (4 steps) on 16 vCPUs (Intel Xeon), summing to 2.1 min.", "r²SCAN single point with band energies, 5 runs (80 atoms, 3×3×3 k-mesh, bands at 18 k-points): 19 to 36 s each on 16 vCPUs (Intel Xeon), summing to 2.2 min.", "Together these used 68 vCPU-minutes."]}}